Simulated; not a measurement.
{"formula": "ScTiZnAl", "space_group": "I-4m2", "property": "relaxed structure and formation energy", "method": {"name": "r²SCAN", "program": "dft", "known_error": "On alloys and other crystals with few anions or none in our tests, it missed measured formation enthalpies by 0.05 eV per atom and volumes by 1.5% on average. Its competing phases and elements may have used any of our builds. Put on one zero, their energies agreed within 0.13 meV per atom in nine of ten, but about one magnetic run in fifty ended in another state."}, "notes": ["A learned potential took the relaxation's first steps, and DFT finished it. No distortion of lower symmetry was looked for, except any that an order of spins or orbitals brings, so the crystal may be unstable against one.", "The hull is built from a list of measured and predicted phases of these elements, in the same method. Most of those were relaxed by a learned potential and then loosely by DFT, which in a few left the potential's cell as it was.", "In our tests the cohesive energies of 22 transition metals missed by 0.4 eV per atom on average, and a compound carries its elements' errors in proportion.", "The states at the Fermi level are averaged over about 0.1 eV.", "Our list of phases has no other structure of this formula, so none was compared.", "r²SCAN can give a metal moments that are too large, or that the real one lacks, and can choose the wrong order."], "structure": {"cell": {"a": 4.178, "c": 7.935}, "sites": [["Sc", "2a", 0, 0, 0], ["Ti", "2b", 0, 0, 0.5], ["Zn", "2c", 0, 0.5, 0.25], ["Al", "2d", 0, 0.5, 0.75]], "relaxed_in": "r²SCAN", "before_relaxation": {"source": "a calculated one from the Open Quantum Materials Database", "space_group": "F-43m", "cell": {"a": 6.514}, "sites": [["Sc", "4a", 0, 0, 0], ["Ti", "4b", 0.5, 0.5, 0.5], ["Zn", "4c", 0.25, 0.25, 0.25], ["Al", "4d", 0.75, 0.75, 0.75]]}}, "values": {"formation_energy_eV_per_atom": -0.36, "energy_above_hull_meV_per_atom": 66, "cohesive_energy_eV_per_atom": 3.8, "band_gap_eV": 0.0, "states_at_fermi_level_per_eV_per_atom": 0.36, "unenhanced_sommerfeld_coefficient_mJ_per_K2_per_mol_of_atoms": 0.86, "density_g_per_cm3": 4.44, "volume_Å3_per_atom": 17.31, "magnetic_order": "antiferromagnetic", "kind_of_order_is_decided_in_this_method": true, "net_moment_μB_per_formula_unit": 0.0, "dimensions_of_bonding": 3, "is_polar": false, "nearest_neighbours_Å": {"Sc–Al": 2.88, "Sc–Zn": 2.88, "Ti–Zn": 2.88}, "neighbours": {"Sc": "4 Zn at 2.88 Å, 4 Al at 2.88 Å and 4 Ti at 2.95 Å [cuboctahedron]", "Ti": "4 Zn at 2.88 Å, 4 Al at 2.88 Å and 4 Sc at 2.95 Å [cuboctahedron]", "Zn": "4 Sc at 2.88 Å, 4 Ti at 2.88 Å and 4 Al at 2.95 Å [cuboctahedron]", "Al": "4 Sc at 2.88 Å, 4 Ti at 2.88 Å and 4 Zn at 2.95 Å [cuboctahedron]"}, "lowest_mixture_of_other_formulas": [{"formula": "TiAl", "space_group": "P4/mmm", "share_of_atoms": 0.5, "formation_energy_eV_per_atom": -0.444, "structure_is_from": "the Materials Project"}, {"formula": "ScZn", "space_group": "Pm-3m", "share_of_atoms": 0.5, "formation_energy_eV_per_atom": -0.407, "structure_is_from": "the Materials Project"}], "energy_above_that_mixture_meV_per_atom": 66}, "notes_on_the_results": {"notes": ["The crystal's relaxation began in space group F-43m with 4 atoms in the primitive cell, and didn't keep that symmetry.", "The formation energy is relative to hcp Sc (ferromagnetic in r²SCAN, unlike the real metal; the moments lower that metal by about 40 meV per Sc atom), ω-Ti (lower in r²SCAN than its usual form), hcp Zn and fcc Al."]}, "run_times": {"relaxation_and_ground_state": ["The learned potential PET-MAD, first guess at the structure, which DFT may not use (4 atoms): 9 s on 4 vCPUs (AMD EPYC).", "r²SCAN single point, 13 runs: from 3 s (4 atoms, 8×8×8 k-mesh, light settings) to 34 s (16 atoms, 128 k-points, spin-polarised, light settings) on 4 vCPUs, summing to 2.7 min.", "r²SCAN single point, 3 runs (spin-polarised): from 25 s (8 atoms, 1,728 k-points) to 67 s (16 atoms, 864 k-points) on 16 vCPUs, summing to 2.1 min.", "r²SCAN relaxation (4 atoms, 8×8×8 k-mesh, spin-polarised, 4 steps): 15 s on 4 vCPUs (Intel Xeon).", "r²SCAN relaxation, 7 runs (spin-polarised): from 14 s (4 atoms, 15×15×15 k-mesh, 4 steps) to 2.3 min (16 atoms, 864 k-points, 12 steps) on 16 vCPUs (Intel Xeon), summing to 5.0 min.", "r²SCAN single point with band energies (16 atoms, 864 k-points, bands at 99 k-points, spin-polarised): 2.2 min on 16 vCPUs (Intel Xeon).", "Together these used 2.7 vCPU-hours."]}}